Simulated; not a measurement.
{"formula": "AgTcO4", "space_group": "I4_1/a", "property": "phonon spectrum", "method": {"name": "harmonic phonons by finite displacements in r²SCAN", "program": "The DFT code for the forces and phonopy 4.13 for the interpolation, with our own scripts for the force constants and sums", "known_error": "In our tests of r²SCAN on insulators without moments, the highest optical frequency at Γ, without any longitudinal shift, was typically 1.3% from the measured one (91 crystals) and the entropy at 298 K 1.2% (62), with nine in ten within about 6 and 4%, but one soft polar mode was 30% too low."}, "notes": ["The force constants are from frozen waves at 4 distinct wavevectors, on a superlattice that is at least 10 Å across.", "The LO–TO splitting is from Born charges and ε∞ found by perturbation theory with r²SCAN.", "The optical frequencies at Γ are without the shift of the longitudinal modes.", "The sums over the modes are given whether or not the crystal survives to each temperature, and leave out anharmonicity and thermal expansion.", "An instability between the calculated wavevectors could be missed, as could a weak one to a uniform strain.", "The Debye temperature is that of a Debye spectrum with the same mean frequency, and can lie far from the usual one, which rests on the sound waves.", "The dispersion's lines are in the reciprocal axes of the conventional cell, and run from Γ up to the wave that doubles the primitive cell. A point with * is interpolated, which is least sure for the lowest branches, and can make a real mode imaginary. At ζ = 0 the longitudinal modes have their shift for that direction.", "Wavevectors q are in the reciprocal axes of the conventional cell.", "The remaining notes are on the crystal's structure and ground state.", "r²SCAN puts Cu's and Ag's filled d levels too high, so such a compound's gap is typically 0.8 to 1.5 eV too narrow, and can close."], "values": {"has_imaginary_modes": false, "highest_frequency_cm-1": 921, "optical_frequencies_at_gamma_cm-1": [69, 69, 72, 86, 86, 95, 110, 110, 114, 114, 119, 158, 196, 196, 220, 276, 305, 307, 307, 314, 360, 371, 381, 381, 383, 842, 853, 853, 861, 861, 892, 894, 897], "highest_longitudinal_frequency_at_gamma_cm-1": 918, "frequencies_at_zone_boundary_cm-1": {"q = (0, 0, 1)": [32, 32, 51, 51, 73, 73, 82, 82, 95, 95, 101, 101, 119, 119, 178, 178, 197, 197, 309, 309, 315, 315, 339, 339, 370, 370, 385, 385, 834, 834, 880, 880, 892, 892, 900, 900], "q = (1/2, 0, 1/2)": [46, 51, 60, 64, 67, 76, 82, 87, 88, 99, 110, 116, 119, 158, 159, 166, 194, 208, 292, 304, 306, 332, 333, 352, 365, 368, 374, 390, 847, 851, 863, 865, 874, 891, 893, 921], "q = (1/2, 1/2, 0)": [57, 57, 63, 63, 66, 66, 75, 75, 105, 105, 120, 120, 157, 157, 173, 173, 180, 180, 300, 300, 314, 314, 343, 343, 369, 369, 378, 378, 852, 852, 871, 871, 890, 890, 896, 896]}, "dispersion_cm-1": {"(ζ, 0, 0)": {"ζ = 0": [0, 0, 0, 69, 69, 72, 86, 95, 102, 110, 114, 114, 114, 119, 158, 196, 196, 220, 276, 305, 307, 314, 314, 360, 371, 381, 381, 383, 842, 853, 853, 861, 892, 894, 897, 918], "ζ = 1/2*": [49, 51, 59, 63, 72, 72, 82, 83, 87, 98, 111, 117, 121, 157, 160, 170, 196, 201, 295, 298, 310, 332, 336, 351, 360, 371, 373, 391, 845, 854, 860, 867, 875, 891, 893, 921], "ζ = 1": [32, 32, 51, 51, 73, 73, 82, 82, 95, 95, 101, 101, 119, 119, 178, 178, 197, 197, 309, 309, 315, 315, 339, 339, 370, 370, 385, 385, 834, 834, 880, 880, 892, 892, 900, 900]}, "(ζ, ζ, 0)": {"ζ = 0": [0, 0, 0, 69, 69, 72, 86, 95, 102, 110, 114, 114, 114, 119, 158, 196, 196, 220, 276, 305, 307, 314, 314, 360, 371, 381, 381, 383, 842, 853, 853, 861, 892, 894, 897, 918], "ζ = 1/4*": [35, 40, 65, 67, 68, 71, 82, 89, 100, 101, 104, 122, 126, 133, 169, 183, 194, 204, 287, 296, 311, 322, 343, 345, 365, 368, 380, 386, 848, 854, 865, 866, 879, 892, 895, 911], "ζ = 1/2": [57, 57, 63, 63, 66, 66, 75, 75, 105, 105, 120, 120, 157, 157, 173, 173, 180, 180, 300, 300, 314, 314, 343, 343, 369, 369, 378, 378, 852, 852, 871, 871, 890, 890, 896, 896]}, "(0, 0, ζ)": {"ζ = 0": [0, 0, 0, 69, 69, 72, 86, 86, 107, 110, 110, 114, 114, 119, 158, 196, 196, 220, 290, 305, 307, 307, 314, 360, 371, 381, 381, 383, 853, 853, 861, 861, 892, 894, 897, 904], "ζ = 1/2*": [21, 21, 46, 64, 64, 78, 82, 82, 94, 94, 101, 112, 125, 125, 161, 195, 195, 205, 296, 309, 309, 316, 327, 348, 372, 378, 383, 383, 840, 840, 874, 874, 891, 894, 897, 903], "ζ = 1": [32, 32, 51, 51, 73, 73, 82, 82, 95, 95, 101, 101, 119, 119, 178, 178, 197, 197, 309, 309, 315, 315, 339, 339, 370, 370, 385, 385, 834, 834, 880, 880, 892, 892, 900, 900]}}, "density_of_states": {"bin_width_cm-1": 50, "percent_of_modes": [4, 22, 12, 11, 1, 3, 12, 13, 0, 0, 0, 0, 0, 0, 0, 0, 3, 16, 3]}, "mean_frequency_cm-1": 344, "mean_frequency_by_element_cm-1": {"Ag": 74, "Tc": 285, "O": 426}, "debye_temperature_of_the_mean_frequency_K": 659, "widest_gap_cm-1": 442, "branch_groups": [{"branches": 18, "range_cm-1": [0, 220], "kinetic_energy_percent": {"O": 45, "Ag": 33, "Tc": 22}}, {"branches": 10, "range_cm-1": [276, 392], "kinetic_energy_percent": {"O": 92}}, {"branches": 8, "range_cm-1": [834, 921], "kinetic_energy_percent": {"O": 84, "Tc": 16}}], "zero_point_energy_meV_per_atom": 63.9, "vibrational_free_energy_meV_per_atom": {"50 K": 63, "100 K": 60, "200 K": 44, "298 K": 20, "600 K": -89, "1000 K": -288}, "vibrational_entropy_J_per_K_mol_atoms": {"50 K": 3.9, "100 K": 10.0, "200 K": 19.7, "298 K": 26.8, "600 K": 41.6, "1000 K": 53.7}, "isochoric_heat_capacity_J_per_K_mol_atoms": {"50 K": 6.4, "100 K": 11.3, "200 K": 16.5, "298 K": 19.2, "600 K": 22.8, "1000 K": 24.1}, "isochoric_specific_heat_at_298_K_J_per_g_K": 0.427, "mean_on_site_force_constant_N_per_m": {"Ag": 39, "Tc": 1031, "O": 254}, "rms_displacement_along_one_axis_at_298_K_Å": {"Ag": 0.134, "Tc": 0.112, "O": 0.138}, "rms_displacement_along_one_axis_at_0_K_Å": {"Ag": 0.048, "Tc": 0.04, "O": 0.068}, "rms_displacement_by_axis_at_298_K_Å": {"Ag": {"c": 0.132, "perpendicular to c": 0.136}, "Tc": {"c": 0.122, "perpendicular to c": 0.107}, "O": {"c": 0.147, "perpendicular to c": 0.133}}}, "structure": {"origin_choice": 2, "cell": {"a": 5.292, "c": 11.596}, "sites": [["Ag", "4a", 0, 0.25, 0.125], ["Tc", "4b", 0, 0.25, 0.625], ["O", "16f", 0.1358, 0.0168, 0.7085]], "relaxed_in": "r²SCAN", "starting_structure": "a measured one from the Crystallography Open Database"}, "ground_state": {"method": "r²SCAN", "program": "dft", "energy_above_hull_meV_per_atom": 0, "magnetic_order": "none"}, "notes_on_the_results": {"notes": ["The zone's boundary is listed only where a wave doubles the cell. The softest mode there has 40% of its kinetic energy on O, 37% on Tc and 23% on Ag, and moves the atoms mostly perpendicular to c. O moves furthest."]}, "run_times": {"this_property": ["r²SCAN single point (12 atoms, 6×6×6 k-mesh): 10 s on 4 vCPUs (AMD EPYC).", "r²SCAN single point, 42 runs: from 9 s (12 atoms, 6×6×6 k-mesh) to 34 s (24 atoms, 108 k-points) on 16 vCPUs (AMD EPYC), summing to 15 min.", "r²SCAN DFPT permittivity and Born charges with their ground state (12 atoms, 5×5×5 k-mesh, further k-points of its own for the field's response): 14 s on 16 vCPUs (AMD EPYC).", "phonopy, phonon spectrum and thermal properties from given force constants (12 atoms): 7 s on 4 vCPUs (AMD EPYC).", "phonopy, phonon density of states from given force constants (12 atoms): 4 s on 4 vCPUs (AMD EPYC).", "phonopy, phonon dispersion from given force constants (12 atoms): 2 s on 4 vCPUs (AMD EPYC).", "Together these used 4.1 vCPU-hours."]}}